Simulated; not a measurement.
{"formula": "BaPtF6", "space_group": "R-3m", "property": "infrared spectrum", "method": {"name": "r²SCAN, from the harmonic vibrations at Γ and the Born charges", "program": "dft", "known_error": "In our tests of r²SCAN on 200 measured infrared and Raman lines of 41 crystals, half of the frequencies were within 1.6% and nine in ten within 7%, soft ones worst, but no intensity was compared with a measurement."}, "notes": ["By symmetry, the optical modes are 2A1g + 3Eg, seen in Raman spectra alone; 3A2u + 4Eu, seen in infrared spectra alone; and A1u + A2g, seen in neither.", "Only a few kinds of bond are examined in naming a mode's motion, so it may also stretch others.", "The lines are at their harmonic, transverse frequencies, and a negative one is imaginary. Stability away from Γ wasn't calculated. Intensities are areas, averaged over directions and for a mole of the formula as it's written. A relative one has the largest as 100, and is null where symmetry forbids the line. Brackets give the direction of the field that is absorbed. Only the main shares of the kinetic energy are given.", "The values leave out spin–orbit coupling.", "The remaining notes are on the crystal's structure and ground state.", "In our tests on compounds of Rh, Ir, Pd, Pt or Au with oxygen or a halogen, the gap in r²SCAN was typically 30 to 50% narrower than HSE06's, which may itself be too wide.", "With spin–orbit coupling a gap in r²SCAN is usually too narrow, so it needn't be nearer the real one than the gap without."], "caution": "Some of these results are doubtful; see the notes after them.", "structure": {"cell": {"a": 7.488, "c": 7.263}, "sites": [["Ba", "3a", 0, 0, 0], ["Pt", "3b", 0, 0, 0.5], ["F", "18h", 0.117, 0.883, 0.6671]], "relaxed_in": "r²SCAN", "starting_structure": "a calculated one from the Open Quantum Materials Database"}, "values": {"infrared_active_lines": 7, "strongest_line_cm-1": null, "as_calculated_for_the_unstable_structure": {"strongest_line_cm-1": 555, "its_intensity_km_per_mol": 799, "total_intensity_km_per_mol": 1585, "highest_polar_longitudinal_frequency_cm-1": 614, "lines": [{"frequency_cm-1": -52, "symmetry": "A2g", "relative_intensity": null, "raman_active": false, "kinetic_energy": "F 100%", "motion": "turns PtF₆ groups"}, {"frequency_cm-1": 89, "symmetry": "Eu (⊥ c)", "relative_intensity": 19, "raman_active": false, "kinetic_energy": "Ba 69%, Pt 21%"}, {"frequency_cm-1": 116, "symmetry": "A2u (∥ c)", "relative_intensity": 13, "raman_active": false, "kinetic_energy": "Ba 69%, Pt 20%"}, {"frequency_cm-1": 140, "symmetry": "Eg", "relative_intensity": null, "raman_active": true, "kinetic_energy": "F 100%", "motion": "turns PtF₆ groups"}, {"frequency_cm-1": 223, "symmetry": "Eg", "relative_intensity": null, "raman_active": true, "kinetic_energy": "F 100%", "motion": "bends PtF₆ groups"}, {"frequency_cm-1": 227, "symmetry": "A1g", "relative_intensity": null, "raman_active": true, "kinetic_energy": "F 100%", "motion": "bends PtF₆ groups"}, {"frequency_cm-1": 241, "symmetry": "Eu (⊥ c)", "relative_intensity": 5, "raman_active": false, "kinetic_energy": "F 87%", "motion": "bends PtF₆ groups"}, {"frequency_cm-1": 256, "symmetry": "A1u", "relative_intensity": null, "raman_active": false, "kinetic_energy": "F 100%", "motion": "bends PtF₆ groups"}, {"frequency_cm-1": 270, "symmetry": "Eu (⊥ c)", "relative_intensity": 0, "raman_active": false, "kinetic_energy": "F 95%", "motion": "bends PtF₆ groups"}, {"frequency_cm-1": 297, "symmetry": "A2u (∥ c)", "relative_intensity": 5, "raman_active": false, "kinetic_energy": "F 85%", "motion": "bends PtF₆ groups"}, {"frequency_cm-1": 551, "symmetry": "A2u (∥ c)", "relative_intensity": 56, "raman_active": false, "kinetic_energy": "F 78%, Pt 22%", "motion": "stretches Pt–F antisymmetrically"}, {"frequency_cm-1": 555, "symmetry": "Eu (⊥ c)", "relative_intensity": 100, "raman_active": false, "kinetic_energy": "F 82%, Pt 18%", "motion": "stretches Pt–F antisymmetrically"}, {"frequency_cm-1": 584, "symmetry": "Eg", "relative_intensity": null, "raman_active": true, "kinetic_energy": "F 100%", "motion": "stretches Pt–F antisymmetrically"}, {"frequency_cm-1": 605, "symmetry": "A1g", "relative_intensity": null, "raman_active": true, "kinetic_energy": "F 100%", "motion": "stretches Pt–F symmetrically"}]}}, "ground_state": {"method": "r²SCAN", "program": "dft", "energy_above_hull_meV_per_atom": 5, "magnetic_order": "none"}, "notes_on_the_results": {"notes": ["No line or strength counts as a value, since the structure is unstable.", "The Born charges, as means over directions and each element's atoms, are 2.88 for Ba, 3.04 for Pt and −0.99 for F. A line's dipole needn't follow from the mean Born charges, since their principal values run from −1.87 to −0.42 for F.", "An imaginary frequency means that in r²SCAN the crystal would distort along that vibration. Moving the atoms along the vibration at 52i cm⁻¹ would lower the space group to R-3.", "The remaining notes are on the crystal's structure and ground state.", "The crystal lies 5 meV per atom above another structure of this formula, one from OQMD in space group R-3."]}, "run_times": {"this_property": ["r²SCAN DFPT Γ-point phonons, permittivity and Born charges with their ground state (8 atoms, 100 k-points, further k-points of its own for the field's response): 15 s on 16 vCPUs (AMD EPYC)."]}}